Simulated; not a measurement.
{"material": "amorphous Zn₄₂Ga₃₀Sn₂₈ oxide", "nominal_atomic_percent": {"Ga": 12.35, "O": 58.85, "Sn": 11.52, "Zn": 17.28}, "how_its_cells_were_made": "The learned potential PET-MAD-S 1.6 cooled 6 melts of about 98 atoms (starting temperature 3200 to 3700 K) at 70 to 81 K/ps, with its pressure corrected to DFT's, to 45% of their starting temperature, and then to 300 K in a few ps. VASP, in r²SCAN+rVV10 without spin, then relaxed each glass's atoms and volume at 0 K. Springs kept the hot anions from pairing. So fast a quench leaves more disorder than a real glass has, and the composition may really crystallise or unmix.", "cell": "Number 2 of 5. One cell's values scatter about the glass's.", "atoms_in_the_cell": {"Ga": 12, "O": 59, "Sn": 12, "Zn": 17}, "structure": {"method": "A learned potential's quench, last relaxed in r²SCAN+rVV10 by our DFT code.", "cubic_cell_side_angstrom": 10.691, "positions_angstrom": {"Ga": [[9.33, 10.05, 5.18], [9.68, 9.74, 1.72], [10.16, 6.99, 6.11], [5.67, 5.53, 7.94], [1.13, 10.37, 4.1], [7.3, 2.96, 8.72], [7.15, 2.8, 4.43], [9.49, 2.51, 6.26], [1.18, 1.51, 1.32], [6.93, 0.18, 6.12], [10.2, 7.14, 3.36], [2.59, 7.21, 5.02]], "O": [[9.2, 8.12, 4.89], [3.52, 0.47, 6.84], [5.74, 6.53, 6.37], [4.09, 6.88, 4.04], [0.83, 7.28, 4.67], [9.07, 10.35, 9.26], [5.45, 3.37, 0.46], [3.61, 9.09, 9.06], [5.09, 4.08, 6.96], [1.25, 3.81, 4.19], [3.1, 5.27, 0.22], [6.85, 7.28, 3.79], [6.94, 4.77, 9.06], [10.13, 10.16, 3.45], [5.18, 6.85, 9.11], [1.67, 7.23, 9.5], [0.91, 2.26, 10.12], [5.74, 0.45, 0.6], [7.41, 10.25, 4.33], [2.96, 5.57, 5.88], [6.35, 1.41, 8.26], [8.57, 3.46, 7.5], [10.54, 8.16, 7.63], [5.63, 9.36, 6.24], [0.51, 10.32, 5.79], [9.74, 7.91, 1.77], [3.21, 7.94, 1.35], [0.56, 2.49, 6.72], [6.77, 9.18, 9.18], [9.37, 5.67, 4.12], [6.57, 4.52, 4.43], [6.05, 1.76, 5.6], [3.72, 2.12, 9.03], [0.28, 10.63, 0.82], [2.71, 9.41, 3.92], [4.12, 4.23, 3.32], [0.17, 5.43, 6.84], [2.88, 0.36, 0.66], [6.02, 6.13, 1.44], [8.03, 9.34, 6.73], [2.2, 4.34, 8.27], [5.3, 9.32, 2.58], [4.33, 1.08, 2.95], [10.42, 2.67, 1.77], [2.81, 8.33, 6.48], [10.09, 4.94, 9.81], [2.63, 2.86, 1.37], [8.11, 2.23, 10.26], [1.43, 10.57, 8.55], [9.02, 3.01, 4.53], [8.55, 4.64, 1.72], [8.48, 7.11, 9.92], [1.64, 1.17, 3.18], [8.01, 10.31, 1.27], [0.41, 5.74, 2.08], [7.05, 2.09, 2.74], [8.39, 6.81, 7.1], [3.19, 2.79, 5.62], [8.72, 0.88, 6.17]], "Sn": [[6.55, 0.18, 2.59], [8.64, 8.5, 8.49], [10.18, 4.09, 3.13], [4.79, 5.2, 5.03], [3.49, 9.86, 2.09], [7.28, 0.24, 10.07], [2.57, 3.48, 10.02], [7.16, 7.84, 5.6], [2.96, 2.64, 3.55], [4.6, 2.13, 7.09], [1.64, 4.11, 6.24], [1.77, 8.66, 8.13]], "Zn": [[4.63, 4.77, 1.46], [4.46, 1.84, 1.0], [1.57, 0.87, 6.85], [9.89, 3.24, 10.67], [3.87, 9.75, 5.56], [7.22, 3.29, 1.16], [3.57, 7.29, 10.15], [0.03, 0.49, 9.66], [2.03, 6.41, 1.46], [5.22, 8.69, 8.1], [6.71, 6.53, 10.41], [3.25, 0.26, 9.42], [7.53, 5.65, 3.07], [9.63, 6.21, 0.62], [5.28, 7.43, 2.61], [0.86, 5.69, 8.74], [8.83, 5.27, 8.28]]}}, "density": {"method": "The volume that VASP's r²SCAN+rVV10 gave after the learned potential's quench.", "known_error": "It was 4% from the measured density (root mean square) in 45 oxide glasses and dense films.", "g_per_cm3": 5.87}, "thermal_conductivity": {"method": "Calculated by the harmonic theory of Allen and Feldman, in r²SCAN+rVV10 without spin, by our plane-wave PAW DFT code. That relaxed the cell's atoms again at its volume, to 0.003 eV/Å, and found its force constants by perturbation theory, at 500 eV and Γ. They were interpolated to 4×4×4 wavevectors, with the long-ranged forces of the Born charges. A mode's diffusivity sums its couplings to the others by the heat flux, and we gave that sum's delta function a Gaussian's standard deviation of 1 meV, which is four spacings of the lower half of the modes. The modes have Bose–Einstein statistics, and the structure is frozen at every temperature. Anharmonicity, the long free paths of sound waves, any electrons' heat and a film's interfaces are left out.", "known_error": "It usually reads low, and it failed its check on films. For about 55 bulk oxide glasses at room temperature, it gave a median 0.8 of the measured value, and 0.65 to 1.1 for eight in ten. About a quarter of those were measured as diffusivities, which we multiplied by our own heat capacities. For 19 oxide and nitride films the median was 0.8 too, but that range was 0.5 to 1.6, and it predicted the changes between one laboratory's films no better than assuming none. In–Zn and In–Ga–Zn oxides read 0.45 to 0.75, and no oxide of Hf or Zr could be checked. Other temperatures are nearly unchecked, and the cold values can be much lower still, as Si₃N₄'s was at 100 K.", "at_300_k_w_per_m_k": 0.82, "along_x_y_and_z_at_300_k_w_per_m_k": [0.838, 0.852, 0.769], "by_temperature_w_per_m_k": {"100 K": 0.462, "150 K": 0.608, "200 K": 0.706, "250 K": 0.773, "300 K": 0.82, "400 K": 0.876, "500 K": 0.907, "600 K": 0.925}}, "dielectric_response": {"method": "Perturbation theory in r²SCAN+rVV10 by our DFT code, on a shifted 2×2×2 mesh, with the ions' part from the harmonic modes at Γ. One soft mode can dominate that part in a cell.", "known_error": "These weren't themselves checked against measurements. In 356 oxide cells both constants were a median 2% above those of a method in VASP, whose static constant erred by about 25% against measured oxides. That one was 1.6 to 1.8 times too high for five of nine films with much La or Zr, and only 0.4 to 0.6 of the four highest measured constants, those of Nb₂O₅, SrTa₂O₆, LaLuO₃ and a bismuth borate.", "electronic_dielectric_constant": 4.09, "static_dielectric_constant": 13.3, "mean_born_charges_e": {"Ga": 2.96, "O": -2.05, "Sn": 4.07, "Zn": 2.15}}, "notes_on_the_results": {"remarks": ["One melt gave no relaxation. The relaxation stalled."]}, "run_times": ["r²SCAN+rVV10 relaxation, perturbation theory with a field and Allen–Feldman sums in our DFT code (100 atoms): 667 s on 16 vCPUs (AMD EPYC)."]}